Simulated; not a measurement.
{"what": "One F atom of 5 eV hits bare Ru(0001), along the normal, as an ion from a plasma would", "aimed_at": "point 1 of an evenly scattered sequence", "series": "Other records change one of the energy, the projectile, the angle, the aim and the surface.", "method": "Born–Oppenheimer dynamics on r²SCAN forces from plane-wave PAW DFT in VASP, at a cutoff of 400 eV, with the PAW files Ru_sv_GW and F_GW_new, the Γ point, Gaussian smearing of 0.2 eV and no dipole correction. Our script moved the atoms by velocity Verlet, with a varying time step. The slab was relaxed in r²SCAN, to forces of 0.02 eV/Å, and starts at rest, with no thermal or zero-point motion. The F arrives as a neutral atom with 5 eV far from the surface, and stands for an ion that has been neutralised on its way in. It starts 1.0 Å beyond a bond's length, without spin, which the metal would soon quench, and at the speed that gives the total energy of the spin-polarised atom far away. The atoms at the slab's back are on weak springs, with friction and a mass of at least 16 daltons, so that they take up the shock as a deep solid would. Atoms over 5.3 Å to the side of the first contact have a weaker friction, which takes up what would have spread sideways, unless the projectile has touched them or they're off their sites. Spin-polarised states are tried as atoms come loose, but only for H and for those with two or more unpaired electrons when free, and not always for fast ones, which can be taken out from 1 Å beyond a bond's length. If a trial's state is lower, and the atom or group that gains the moment is loose, that gets the difference back as motion, having been pulled back by too high a state. Otherwise the difference is lost. Whatever comes clear of the slab is taken out of the cell, and its energy is corrected for the rest of its way by calculating it and the slab apart. The run ends 60 fs after the last atom had 1 eV or was on its way out, or at a limit of time or steps. It goes on for up to 510 fs after the hardest collision while a halogen, or a projectile heavier than He, is driven in and most of the energy is potential, since it may then rebound. If a bond has changed, an atom other than H is over 2 Å from its place, or the slab has gained or lost an atom, it's then relaxed with its back held, which is a sudden quench.", "surface": "The slab was cut from the bulk crystal, with 5 atomic layers. The lowest 2 are held at the bulk's places. For this impact it was repeated sideways, to 2.33 times the area. The cell is Ru₁₄₀, over 176 Å², and 8.4 Å thick. Here only 28 atoms count as its back, and the rest are free.", "known_errors": "This is one trajectory, and no yield or mean. The first collision changes smoothly with the aim and the energy, but what leaves and what damage stays can change wholly with a shift of a few tenths of an Å, as a real surface's vibrations would bring. The surface is undamaged, where one under a plasma is soon disordered. The electrons stay in their ground state, so an ion's neutralisation energy and any heating of the electrons are left out. The usual cells' sizes and frictions were tested with the learned potential NEP89 and a ZBL repulsion, on 780 impacts of Ar at 25 to 75 eV on 13 surfaces, against cells of about 800 to 1,500 atoms, which for the amorphous ones were wider but no deeper. The projectile's fate was the same in 97%, and the energy that it kept differed by a mean 0.4% of the impact's. Where either cell lost an atom off its top, both lost as many in about 70%. The counts of broken bonds differed by 28% of their mean. This sort of impact hasn't been checked against measurements.", "doubts": ["Some of these results are doubtful; see the notes after them."], "depths": "Depths count down from the host's top, which is the highest atom of its own elements in the slab at rest, outside any loose molecule, and are negative above that. Bonds are judged by distance.", "first_atoms_near_the_line_of_flight_in_r²SCAN": [{"atom": "Ru", "depth_Å": 0.0, "off_the_line_by_Å": 0.77, "bonded_to": "9 Ru", "its_shortest_bond_Å": 2.57, "Bader_charge_e": -0.06}, {"atom": "Ru", "depth_Å": 2.05, "off_the_line_by_Å": 1.3, "bonded_to": "12 Ru", "its_shortest_bond_Å": 2.57, "Bader_charge_e": 0.07}, {"atom": "Ru", "depth_Å": 2.05, "off_the_line_by_Å": 1.39, "bonded_to": "12 Ru", "its_shortest_bond_Å": 2.57, "Bader_charge_e": 0.07}, {"atom": "Ru", "depth_Å": 4.2, "off_the_line_by_Å": 0.77, "bonded_to": "12 Ru", "its_shortest_bond_Å": 2.65, "Bader_charge_e": -0.01}], "outcome_in_r²SCAN": "The F hasn't left by the end, when it's 1.9 Å above the host's top, with 2.8 eV of kinetic energy. Nothing leaves within 623 fs. An atom was still fast at the end, so the slab wasn't relaxed.", "the_trajectory_in_r²SCAN": {"fs": 623, "steps": 400, "the_projectile's_greatest_depth_Å": -1.16, "its_closest_approaches_Å": {"Ru": 1.46}, "greatest_kinetic_energy_of_one_of_the_slab's_atoms_eV": {"Ru": {"in_the_trajectory": 2.52, "from_a_head-on_collision_of_two_free_atoms": 2.66}}, "where_the_energy_is_at_the_end_eV": {"the_motion_of_all_that_left": 0.0, "the_motion_of_all_that_stayed": 4.07, "potential_energy": -2.41, "taken_up_by_friction": 3.15, "lost_in_changes_of_electronic_state": 0.0, "lost_by_the_total's_error": 0.18}, "some_steps": {"columns": ["fs", "the projectile's depth, Å", "its kinetic energy, eV", "its nearest atom, Å", "the slab's kinetic energy, eV", "the potential energy, eV"], "rows": [[1.1, -2.86, 7.14, "Ru 2.96", 0.0, -2.14], [8.2, -2.23, 8.46, "Ru 2.35", 0.01, -3.49], [14.9, -1.6, 8.21, "Ru 1.76", 0.01, -3.32], [20.7, -1.2, 1.83, "Ru 1.46", 0.57, 2.6], [26.3, -1.22, 4.7, "Ru 1.74", 2.43, -2.23], [34.6, -1.53, 6.16, "Ru 2.12", 2.24, -3.46], [42.5, -1.87, 6.12, "Ru 2.28", 1.41, -2.56], [50.7, -2.17, 5.56, "Ru 2.55", 0.84, -1.42], [161.5, -2.28, 3.68, "Ru 2.71", 2.1, -0.98], [328.3, -1.58, 4.19, "Ru 1.94", 1.52, -2.09], [477.7, -1.54, 3.19, "Ru 2.06", 1.74, -2.48], [616.7, -1.99, 2.75, "Ru 2.09", 1.35, -2.38]]}}, "the_hardest_collision": {"about": "The step with the greatest force on the projectile, before anything had left. Its potential energy counts from the slab at rest and the projectile far away, and is a single point in each method on r²SCAN's structures. ", "fs": 20.7, "depth_Å": -1.2, "nearest_atom": "Ru", "distance_Å": 1.46, "r²SCAN_force_eV_per_Å": 35.5, "the_projectile's_kinetic_energy_eV": 1.83, "potential_energy_eV": {"r²SCAN": 2.6, "r²SCAN+rVV10": 2.49, "PBEsol": 2.03, "RPBE": 3.25}, "the_methods'_spread": "1.22 eV, which is 24% of the impact's energy"}, "starting_structure": {"about": "36 atoms at and beneath the first contact, relaxed in r²SCAN. All places are in Cartesian Å, with x and y from the aim, and z from the host's top. The line of flight crosses x = y = 0 at z = 2.00.", "cell": [[9.343, -10.788, 0.0], [14.014, 2.697, 0.0], [0.0, 0.0, 22.4]], "atoms": ["Ru -0.77 -0.04 0.00", "Ru 1.57 1.30 0.00", "Ru 1.57 -1.39 0.00", "Ru -0.77 2.65 0.00", "Ru -0.77 -2.74 0.00", "Ru -3.10 1.30 0.00", "Ru -3.10 -1.39 0.00", "Ru 3.90 -0.04 0.00", "Ru 1.57 4.00 0.00", "Ru 1.57 -4.09 0.00", "Ru 3.90 2.65 0.00", "Ru 3.90 -2.74 0.00", "Ru -3.10 4.00 0.00", "Ru -3.10 -4.09 0.00", "Ru -0.77 5.35 0.00", "Ru 0.01 1.30 -2.05", "Ru 0.01 -1.39 -2.05", "Ru -2.33 -0.04 -2.05", "Ru 2.35 -0.04 -2.05", "Ru -2.33 2.65 -2.05", "Ru 2.35 2.65 -2.05", "Ru -2.33 -2.74 -2.05", "Ru 2.35 -2.74 -2.05", "Ru 0.01 4.00 -2.05", "Ru 0.01 -4.09 -2.05", "Ru -4.66 1.30 -2.05", "Ru 4.68 1.30 -2.05", "Ru -4.66 -1.39 -2.05", "Ru 4.68 -1.39 -2.05", "Ru -0.77 -0.04 -4.20", "Ru 1.57 1.30 -4.20", "Ru 1.57 -1.39 -4.20", "Ru -0.77 2.65 -4.20", "Ru -0.77 -2.74 -4.20", "Ru -3.10 1.30 -4.20", "Ru -3.10 -1.39 -4.20"]}, "notes_on_the_results": {"doubts": ["The total energy fell by up to 0.23 eV (5% of the impact's energy).", "The run reached its limit of steps at 623 fs, while an atom was still fast or loose or might rebound, so more might yet have happened."]}, "run_times": ["a relaxation in VASP, with no result: 5,925 s on 32 vCPUs (AMD EPYC).", "r²SCAN relaxation in VASP (140 atoms): 9,055 s on 32 vCPUs (Intel Xeon).", "single points of a free atom or molecule in VASP, in several spin states (r²SCAN) (1 atoms): 80 s on 16 vCPUs (AMD EPYC).", "a leg of a r²SCAN trajectory in VASP, 12 runs (141 atoms): 3,911 to 27,394 s each on 32 vCPUs (AMD EPYC, Intel Xeon).", "single points in VASP (r²SCAN, r²SCAN+rVV10, PBEsol, RPBE), 2 runs (140 to 141 atoms): 2,896 to 3,000 s each on 32 vCPUs (AMD EPYC, Intel Xeon).", "single points of a free atom or molecule in VASP, in several spin states (r²SCAN, r²SCAN+rVV10, PBEsol, RPBE) (1 atoms): 267 s on 16 vCPUs (AMD EPYC).", "r²SCAN single point in VASP, with Bader's charges by critic2 (140 atoms): 2,023 s on 32 vCPUs (AMD EPYC)."]}